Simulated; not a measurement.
{"formula": "La2IrSn", "space_group": "Cmcm", "property": "Mössbauer parameters", "of": {"nucleus": "193Ir"}, "method": {"name": "r²SCAN", "program": "dft", "known_error": "These runs use's own PAW data, which differ from the ground state's."}, "notes": ["Spin–orbit coupling is left out, which can move the gradients at and beside Ir and Sn. In our tests it moved some heavy elements' by next to nothing, and Bi's in Bi₂Se₃ by over half."], "structure": {"cell": {"a": 4.137, "b": 15.094, "c": 7.392}, "sites": [["La", "8f", 0, 0.1408, 0.0002], ["Ir", "4c", 0, 0.3129, 0.25], ["Sn", "4c", 0, 0.4998, 0.25]], "relaxed_in": "r²SCAN", "starting_structure": "a calculated one from the Alexandria database"}, "values": {"sites": {"Ir": {"isomer_shift_mm_per_s": 2.89, "quadrupole_splitting_mm_per_s": -8.65, "Vzz_1e21_V_per_m2": -56.1, "asymmetry": 0.07, "Vzz_axis": "along b (towards a neighbouring Sn)"}}}, "ground_state": {"method": "r²SCAN", "program": "dft", "energy_above_hull_meV_per_atom": 59, "magnetic_order": "none"}, "notes_on_the_results": {"notes": ["The parameters are for atoms at rest. Velocities are for the γ ray of 73 keV. The splitting has the sign of eQVzz, for the ground level's tabulated quadrupole moment Q of +751 mb (Stone, IAEA, INDC(NDS)-0833, 2021).", "By Löwdin's projections in the DFT code, Ir's d orbitals hold 8.13 electrons, and dxy + dx²−y² − (dxz + dyz)/2 − dz² is +0.02, with z along the axis of Vzz. These counts move charge from anions to cations, so they compare only between sites with like neighbours, and to about 0.03 electron. A positive imbalance makes Vzz more positive, but uneven p orbitals, which aren't counted, often outweigh it.", "The isomer shift is against Ir metal, from the density at the nucleus by a straight line that is fitted to the measured shifts of 7 sites. So few sites make the known error itself unsure, and five of them are complex ions, which we calculated in salts of our own choice."]}, "run_times": {"this_property": ["r²SCAN single point with electric field gradients (8 atoms, 1,764 k-points): 1.9 min on 4 vCPUs (Intel Xeon).", "r²SCAN single point with electric field gradients on a coarser k-mesh as a check (8 atoms, 900 k-points): 2.4 min on 4 vCPUs (Intel Xeon).", "r²SCAN single point (8 atoms, 384 k-points): 34 s on 4 vCPUs (AMD EPYC).", "Together these used 20 vCPU-minutes."]}}